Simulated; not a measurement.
{"formula": "YGe0.5Si0.5", "space_group": "Cmcm", "property": "random alloy", "of": {"alloy": "YGe1-xSix", "x": 0.5}, "method": {"name": "r²SCAN on a special quasirandom cell of 60 atoms, at 0 K and without the entropy of mixing", "program": "The DFT code, and icet 4.0 for the arrangement", "known_error": "We have no test on such alloys, and in our tests on eight alloys of two metals, the mixing energy missed the measured or fitted one by 17 meV per atom on average, and by 48 in Cu–Au."}, "notes": ["Neither end member was found to have moments, and the cell was calculated without spin."], "structure": {"cell": {"a": 4.29, "b": 10.641, "c": 3.891}, "sites": [["Y", "4c", 0, 0.1397, 0.25], [{"Ge": 0.5, "Si": 0.5}, "4c", 0, 0.4201, 0.25]], "relaxed_in": "r²SCAN", "starting_structure": "one between the relaxed YGe and YSi, both begun in the structure of YGe, which is a calculated one from the Materials Project"}, "values": {"mixing_energy_meV_per_atom": 4.9, "interaction_parameter_eV_per_shared_site": 0.039, "formation_energy_eV_per_atom": -0.934, "density_g_per_cm3": 5.21, "volume_Å3_per_atom": 22.21, "volume_above_vegards_law_percent": -0.1}, "ground_state": {"method": "r²SCAN", "program": "dft", "energy_above_hull_meV_per_atom": 5}, "notes_on_the_results": {"notes": ["The mixing energy takes the end members on the cell's own k-points, and would be 5.1 meV per atom with them on their usual meshes. In our tests on small cells of metals, the k-points left errors of up to 4 meV per atom in the mixing energy.", "The structure is the supercell's average, in YGe's symmetry, and the atoms lie up to 0.05 Å from its sites. A learned potential took the relaxation's first steps, and DFT finished it.", "The formation energy is relative to hcp Y (ferromagnetic in r²SCAN, unlike the real metal; the moments lower it by about 40 meV per atom), diamond Ge and diamond Si.", "Another structure of this formula, one built by analogy with a form of Tb₂GeSi, in space group Amm2, lies 3 meV per atom above the crystal, which counts as a tie, and has nearly the same volume."]}, "run_times": {"this_property": ["r²SCAN single point, 20 runs: from 4 s (4 atoms, 420 k-points, light settings) to 14 s (8 atoms, 210 k-points, spin-polarised, light settings) on 4 vCPUs, summing to 3.1 min.", "r²SCAN single point, 7 runs: from 5 s (8 atoms, 256 k-points, spin-polarised, light settings) to 4.1 min (60 atoms, 80 k-points) on 16 vCPUs (AMD EPYC), summing to 4.9 min.", "r²SCAN relaxation, 2 runs (4 atoms, 5 steps): 6 s (448 k-points) and 10 s (400 k-points) on 4 vCPUs (AMD EPYC).", "r²SCAN relaxation, 3 runs (5 steps): from 12 s (4 atoms, 2,496 k-points) to 2.6 min (60 atoms, 36 k-points) on 16 vCPUs (AMD EPYC), summing to 3.1 min.", "r²SCAN single point with band energies, 2 runs (4 atoms, 480 k-points, bands at 401 k-points): 8 to 10 s each on 4 vCPUs (AMD EPYC).", "The learned potential PET-MAD, first guess at the structure, which DFT may not use (4 atoms): 14 s on 4 vCPUs (AMD EPYC).", "The learned potential PET-MAD, relaxations of the shaken end members, with the choice of their supercell (60 atoms): 24 s on 4 vCPUs (AMD EPYC).", "icet and the learned potential PET-MAD, search for a special quasirandom structure, and its relaxation to start DFT from (60 atoms): 19 s on 4 vCPUs (AMD EPYC).", "Together these used 2.4 vCPU-hours.", "Its runs, timed or not, include those on its pure end members."]}}